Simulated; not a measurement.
{"formula": "Ra2NiNpO6", "space_group": "Fm-3m", "property": "Bader charges", "method": {"name": "r²SCAN+U (U = 2.4 eV on Ni and 1 eV on Np), with Bader's analysis of the density", "program": "our DFT code", "known_error": "In our tests on over 100 crystals, our DFT code's and VASP's mean charges of an element differed by 0.01 e in the median, and by about 0.3 e at most, in perchlorates, where our DFT code's match a calculation with all the electrons."}, "notes": ["A Bader charge is not an oxidation state: in a salt it's usually smaller, and in an alloy it also counts how the atoms share the space.", "Our own script averages the atoms' charges, and gives any maximum of the density on a bond between two like atoms of a non-metal or metalloid to those atoms.", "The values leave out spin–orbit coupling.", "The remaining notes are on the crystal's structure and ground state.", "Nearly all the compounds of Ra from which the hull is built are copies of like elements' compounds, so a missing competing phase is likelier than usual.", "The ground state's moments on neptunium are the spins alone, without the orbital moments that spin–orbit coupling brings. The real moments on neptunium, and their order, may be quite different, or they may vanish.", "In our tests on oxides, the gap in r²SCAN with a U missed measured ones by 0.5 eV on average, and was about as often too wide as too narrow.", "With spin–orbit coupling a gap in r²SCAN+U is usually too narrow, so it needn't be nearer the real one than the gap without.", "r²SCAN+U can choose the wrong magnetic order, or give one to a crystal that really has none."], "structure": {"cell": {"a": 8.423}, "sites": [["Ra", "8c", 0.25, 0.25, 0.25], ["Ni", "4a", 0, 0, 0], ["Np", "4b", 0.5, 0.5, 0.5], ["O", "24e", 0.2532, 0, 0]], "relaxed_in": "r²SCAN+U (U = 2.4 eV on Ni and 1 eV on Np)", "starting_structure": "a guess, made by putting other elements into another crystal's structure, with its cell estimated from like compounds, by learned potentials and a fit to DFT's volumes"}, "values": {"mean_charges_e": {"Ra": 1.63, "Ni": 1.35, "Np": 2.7, "O": -1.22}, "mean_basin_volumes_Å3": {"Ra": 24.6, "Ni": 9.3, "Np": 13.4, "O": 12.9}}, "ground_state": {"method": "r²SCAN+U", "program": "our DFT code", "energy_above_hull_meV_per_atom": 0, "magnetic_order": "ferromagnetic"}, "run_times": {"this_property": ["Our DFT code, r²SCAN+U single point with Bader charges (10 atoms, 7×7×7 k-mesh, spin-polarised): 31 s on 4 vCPUs (Intel Xeon)."]}}